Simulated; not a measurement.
{"formula": "MgPd3Pt2", "space_group": "P2_1/m", "property": "optical response and colour of a metal", "method": {"name": "r²SCAN", "program": "dft", "known_error": "In our tests on 21 metals, its reflectance near 633 nm missed the measured one by 4 percentage points in the median, but by 19 to 28 in copper, TiN and AuAl₂, and in an earlier test by 38 in VN."}, "notes": ["The spectrum is that of independent particles, without local fields or spin–orbit coupling. The free electrons' damping isn't calculated, but taken as 0.1 eV. The transitions between bands are smeared by 0.1 eV, and their lifetimes, which would smooth peaks and dips, are left out.", "A reflectance is a flat surface's at normal incidence, and the colour is that of its mirror reflection in daylight. They and ε are means over polarisations. The film is free-standing and has that mean ε, and the sunlight is AM1.5G. The sphere is far smaller than the wavelength, and a value for a range is a mean over photon energy.", "The lowest plasmon is taken as the first energy at which ε₁ rises through zero with an ε₂ under 2, or under 5 if that zero is sharp. The strongest peak of energy loss can lie far higher. Over 8 eV ε₁ often grazes zero, so the plasmon can be many eV wide, and another zero could have counted. Its energy hasn't been tested against measurement."], "values": {"unscreened_plasma_energy_of_free_electrons_eV": 5.01, "least_unscreened_plasma_energy_over_polarisations_eV": 3.71, "polarisation_of_plasmon_and_onset": "in the direction in which the crystal conducts best", "lowest_plasmon_eV": 21.86, "interband_onset_eV": null, "reflectance_percent": {"450 nm": 60, "550 nm": 65, "633 nm": 69, "650 nm": 70}, "permittivity_at_633_nm": {"ε1": -13, "ε2": 17}, "interband_ε2": {"0.5 eV": 121, "0.75 eV": 69, "1 eV": 48, "1.25 eV": 36, "1.5 eV": 24, "2 eV": 17, "3 eV": 11, "5 eV": 5.0}, "plasmonic_quality_−ε1/ε2_at_633_nm": 0.75, "colour_CIELAB": {"L*": 85, "a*": 1, "b*": 4, "C*": 4}, "sunlight_absorbed_by_an_opaque_piece_percent": 28, "daylight_through_a_10_nm_film_percent": 25, "width_of_hyperbolic_range_eV": 0.0, "absorption_of_a_small_sphere_in_water_um2_per_um3": {"400 to 700 nm": 17, "700 to 1350 nm": 3.2}, "mean_interband_ε2_from_800_to_2500_nm": 53}, "structure": {"cell": {"a": 5.507, "b": 2.791, "c": 11.799, "beta": 90.53}, "sites": [["Mg", "2e", 0.1272, 0.25, 0.2499], ["Pd", "2e", 0.1249, 0.25, 0.918], ["Pd", "2e", 0.6238, 0.25, 0.5868], ["Pd", "2e", 0.6324, 0.25, 0.251], ["Pt", "2e", 0.122, 0.25, 0.5832], ["Pt", "2e", 0.6252, 0.25, 0.9111]], "relaxed_in": "r²SCAN", "starting_structure": "a calculated one from the Alexandria database"}, "ground_state": {"method": "r²SCAN", "program": "dft", "energy_above_hull_meV_per_atom": 49, "magnetic_order": "none"}, "notes_on_the_results": {"notes": ["The free electrons' plasma energy is 5.01 eV (6.4 along b, 4.6 nearly perpendicular to the bc plane and 3.7 at 4° from c). The plasmon is given for light polarised in the direction in which the crystal conducts best. That polarisation's ε₁ first rises through zero at 7.53 eV, but with an ε₂ of 2.8 that is too damped to count as a plasmon. With such a loss a zero counts only if its width is under a fifth of its energy, and this one's width is 4.01 eV. The lowest zero that is sharp, or has little loss, is the plasmon at 21.86 eV.", "For light polarised in the direction in which the crystal conducts best, the ε₂ of the transitions between bands is already over 1 at 0.3 eV, the lowest energy that is looked at, so no onset is given. A clear window, in which it stays under 1 just above the plasmon, is looked for only where the plasmon lies under 5 eV.", "At 633 nm, by axis, ε is −16 + 17i at 22° from a, −15 + 16i along b and −7.7 + 19i at 22° from c. Depending on the polarisation, the reflectance runs from 62 to 73%, a contrast of 11 points.", "The absorption of a small sphere of it in water has no strong, clear peak between 0.5 and 5 eV, but rises to 93 μm² per μm³ by 5 eV. The sphere's plasmon needs ε₁ near −3.5 and a small ε₂.", "From 7.47 eV to 7.95 eV, ε₁ is negative for one polarisation and positive for another. But to count as hyperbolic it has to be larger in size than ε₂ in both, and no such range is 0.05 eV wide. Within that stretch it comes nearest at 7.67 eV, where ε is −0.13 + 3.1i at 12° from a and 0.12 + 2.8i along b."]}, "run_times": {"this_property": ["r²SCAN single point with independent-particle optics (12 atoms, 320 k-points, 80-point k-mesh for the optics, 211 bands, k·p interpolation between the k-points): 60 s on 16 vCPUs (Intel Xeon)."]}}